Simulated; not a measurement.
{"formula": "Y4GaSeS2", "space_group": "P2/m", "property": "orbital make-up of the electronic states", "method": {"name": "r²SCAN, with Löwdin's projections of the states", "program": "our DFT code", "known_error": "In our tests on 61 crystals, our DFT code and VASP agreed within 0.05 eV on a centre and 1 point on a share nine times in ten, but another choice of orbitals often changes a share by 10 to 60% of itself, and typically moves a centre by 0.1 eV, or by 0.3 for an early metal's d and 0.7 for a metal's p."}, "notes": ["Our DFT code projects the states on free atoms' orbitals, made orthogonal by Löwdin's method, and our own script averages over energy, so counts and shares are approximate.", "A shell's centre is the mean energy of the middle 80% of its filled states, over all its element's atoms, and its marks are the means around their 10% and 90% points. Its count includes its share of the bonds, so a formally empty shell has one too.", "Energies are from the Fermi level, and states are counted down to −17 eV. A shell may have gaps between its marks, so its centre is a mean and needn't be a level. Weight in a distant band can pull a mark far out, and the centre too.", "Densities of states are of both spins, and are converged to about 5%, except beside narrow peaks and in dips. Those at the Fermi level are averaged over about 0.1 eV, so beside a steep edge they take in its tail.", "The rest of the states lies in shells that aren't named, such as most elements' outer s, or in no orbital, as between the atoms. Most metals' empty p shells aren't projected on, so their neighbours' counts and shares take in part of that weight.", "The d shell of Y is wide enough to take in part of the neighbours' states, so its weight in the filled states and at the Fermi level can be too high.", "These states are calculated without spin–orbit coupling, which would split Se 4p."], "values": {"filled_shells": {"Y 4d": {"electrons_per_atom": 2.1, "centre_eV": null, "lower_mark_eV": null, "upper_mark_eV": -0.5}, "Ga 4s": {"electrons_per_atom": 1.2, "centre_eV": -6.2, "lower_mark_eV": -7.0, "upper_mark_eV": -4.9}, "Ga 4p": {"electrons_per_atom": 2.5, "centre_eV": -1.32, "lower_mark_eV": -3.5, "upper_mark_eV": -0.6}, "Se 4p": {"electrons_per_atom": 4.6, "centre_eV": -4.79, "lower_mark_eV": -6.0, "upper_mark_eV": -4.0}, "S 3p": {"electrons_per_atom": 4.7, "centre_eV": -5.17, "lower_mark_eV": -6.2, "upper_mark_eV": -4.4}}, "states_at_the_fermi_level_per_eV_per_atom": 0.38, "mean_states_per_eV_per_atom_in_ranges_from_the_fermi_level": {"−1.5 to 0 eV": 0.45, "−0.3 to 0 eV": 0.29, "0 to 0.3 eV": 0.42, "0 to 1.5 eV": 0.48}, "shares_at_the_fermi_level_percent": {"Y 4d": 74, "Ga 4p": 14, "S 3p": 4, "Se 4p": 2, "the rest": 6}, "states_at_the_fermi_level_per_eV_per_atom_of_its_element": {"Y 4d": 0.56, "Ga 4s": 0.004, "Ga 4p": 0.41, "Se 4p": 0.067, "S 3p": 0.061}}, "structure": {"cell": {"a": 7.005, "b": 3.943, "c": 7.064, "beta": 108.86}, "sites": [["Y", "2m", 0.2558, 0, 0.7628], ["Y", "2n", 0.2544, 0.5, 0.2487], ["Ga", "1a", 0, 0, 0], ["Se", "1f", 0, 0.5, 0.5], ["S", "1e", 0.5, 0.5, 0], ["S", "1g", 0.5, 0, 0.5]], "relaxed_in": "r²SCAN", "starting_structure": "a calculated one from the Alexandria database"}, "ground_state": {"method": "r²SCAN", "program": "our DFT code", "energy_above_hull_meV_per_atom": 36, "magnetic_order": "none"}, "notes_on_the_results": {"notes": ["Part of Y 4d lies far down, among the s bands, which pull its lower mark down to −9.5 eV, and can pull its centre too, which comes out at −3.32 eV, so neither is given as a value.", "Within 1.5 eV of the Fermi level the density of states, per eV and atom and averaged over about 0.1 eV, is highest (0.78) at −1.45 eV. It stays above half of that from −1.68 to −0.83 eV, which reaches beyond those 1.5 eV. Within 1.5 eV of the Fermi level it is lowest (0.20) at −0.40 eV."]}, "run_times": {"this_property": ["Our DFT code, r²SCAN single point with density of states (8 atoms, 324 k-points, 1,700-point k-mesh for the density of states): 33 s on 16 vCPUs (AMD EPYC)."]}}